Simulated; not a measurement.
{"formula": "Y3AsTe2", "space_group": "Immm", "property": "Bader charges", "method": {"name": "r²SCAN+rVV10, with Bader's analysis of the density", "program": "our DFT code", "known_error": "In our tests on over 100 crystals, our DFT code's and VASP's mean charges of an element differed by 0.01 e in the median, and by about 0.3 e at most, in perchlorates, where our DFT code's match a calculation with all the electrons."}, "notes": ["A Bader charge is not an oxidation state: in a salt it's usually smaller, and in an alloy it also counts how the atoms share the space.", "Our own script averages the atoms' charges, and gives any maximum of the density on a bond between two like atoms of a non-metal or metalloid to those atoms.", "Electrons between the atoms, as in an electride, count as an atom's unless the density has a maximum there.", "The values leave out spin–orbit coupling."], "values": {"mean_charges_e": {"Y": 1.69, "As": -2.07, "Te": -1.5}, "mean_basin_volumes_Å3": {"Y": 16.7, "As": 35.0, "Te": 39.9}}, "structure": {"cell": {"a": 4.216, "b": 6.003, "c": 13.025}, "sites": [["Y", "2a", 0, 0, 0], ["Y", "4i", 0, 0, 0.3558], ["As", "2d", 0.5, 0, 0.5], ["Te", "4j", 0.5, 0, 0.174]], "relaxed_in": "r²SCAN+rVV10", "starting_structure": "a calculated one from the Alexandria database"}, "ground_state": {"method": "r²SCAN+rVV10", "program": "our DFT code", "energy_above_hull_meV_per_atom": 30, "magnetic_order": "none"}, "notes_on_the_results": {"notes": ["The remaining notes are on the crystal's structure and ground state.", "Another structure of this formula, one from Alexandria in space group C2/m, lies 17 meV per atom below the crystal."]}, "run_times": {"this_property": ["Our DFT code, r²SCAN+rVV10 single point with Bader charges (6 atoms, 540 k-points): 38 s on 4 vCPUs (Intel Xeon)."]}}